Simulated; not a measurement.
{"formula": "Ag2Au5Al2", "space_group": "C2/m", "property": "relaxed structure and formation energy", "method": {"name": "r²SCAN", "program": "dft", "known_error": "On alloys and other crystals with few anions or none in our tests, it missed measured formation enthalpies by 0.05 eV per atom and volumes by 1.5% on average. Its competing phases and elements may have used any of our builds. Put on one zero, their energies agreed within 0.13 meV per atom in nine of ten, but about one magnetic run in fifty ended in another state."}, "notes": ["A learned potential took the relaxation's first steps, and DFT finished it. No distortion of lower symmetry was looked for, except any that an order of spins or orbitals brings, so the crystal may be unstable against one.", "The values with spin–orbit coupling rest on a further run, with no atom moved. All the others leave it out.", "The hull is built from a list of measured and predicted phases of these elements, in the same method. Most of those were relaxed by a learned potential and then loosely by DFT, which in a few left the potential's cell as it was.", "In our tests the cohesive energies of 22 transition metals missed by 0.4 eV per atom on average, and a compound carries its elements' errors in proportion.", "The states at the Fermi level are averaged over about 0.1 eV.", "A label such as Au1 counts that element's sites, in the structure's order.", "The formation energy is relative to fcc Ag, fcc Au and fcc Al.", "Our list of phases has no other structure of this formula, so none was compared."], "structure": {"cell": {"a": 13.959, "b": 4.32, "c": 5.481, "beta": 109.74}, "sites": [["Ag", "4i", 0.2115, 0, 0.3007], ["Au", "2a", 0, 0, 0], ["Au", "4i", 0.1604, 0, 0.7571], ["Au", "4i", 0.4213, 0, 0.6111], ["Al", "4i", 0.3869, 0, 0.0564]], "relaxed_in": "r²SCAN", "before_relaxation": {"source": "a calculated one from the Alexandria database", "space_group": "C2/m", "cell": {"a": 14.092, "b": 4.398, "c": 5.493, "beta": 110.14}, "sites": [["Ag", "4i", 0.2125, 0, 0.2998], ["Au", "2a", 0, 0, 0], ["Au", "4i", 0.159, 0, 0.7522], ["Au", "4i", 0.4231, 0, 0.6174], ["Al", "4i", 0.383, 0, 0.0545]]}}, "values": {"formation_energy_eV_per_atom": -0.21, "energy_above_hull_meV_per_atom": 32, "cohesive_energy_eV_per_atom": 3.55, "band_gap_eV": 0.0, "states_at_fermi_level_per_eV_per_atom": 0.28, "unenhanced_sommerfeld_coefficient_mJ_per_K2_per_mol_of_atoms": 0.65, "density_g_per_cm3": 13.39, "volume_Å3_per_atom": 17.29, "magnetic_order": "none", "formation_energy_with_spin_orbit_eV_per_atom": -0.218, "band_gap_with_spin_orbit_eV": 0.0, "states_at_fermi_level_with_spin_orbit_per_eV_per_atom": 0.28, "dimensions_of_bonding": 3, "is_polar": false, "nearest_neighbours_Å": {"Au–Al": 2.57, "Ag–Au": 2.82}, "neighbours": {"Ag": "8 Au at 2.82 to 2.99 Å, 3 Al (2 at 2.93 and 1 at 3.16 Å) and 2 Ag at 3.00 Å", "Au1": "4 Al at 2.75 Å, 2 Ag at 2.85 Å and 6 Au at 2.97 Å", "Au2": "3 Al (2 at 2.57 and 1 at 3.03 Å), 4 Ag (2 at 2.82 and 2 at 2.89 Å) and 3 Au (2 at 2.91 and 1 at 2.97 Å)", "Au3": "3 Al (1 at 2.64, 1 at 2.68 and 1 at 2.91 Å), 3 Ag (1 at 2.85 and 2 at 2.99 Å) and 5 Au (1 at 2.85, 2 at 2.91 and 2 at 2.97 Å)", "Al": "8 Au at 2.57 to 3.03 Å and 3 Ag (2 at 2.93 and 1 at 3.16 Å)"}, "shortest_distances_of_other_pairs_Å": {"Al–Al": 3.42}, "lowest_mixture_of_other_formulas": [{"formula": "Au7Al4", "space_group": "P2_1/m", "share_of_atoms": 0.611, "formation_energy_eV_per_atom": -0.349, "structure_is_from": "our own calculations"}, {"formula": "Ag4Au3", "space_group": "Immm", "share_of_atoms": 0.389, "formation_energy_eV_per_atom": -0.074, "structure_is_from": "Alexandria"}], "energy_above_that_mixture_meV_per_atom": 32}, "notes_on_the_results": {"notes": ["The relaxed crystal is itself among the listed phases, one from Alexandria.", "No lower state came from starting with parallel spins."]}, "run_times": {"relaxation_and_ground_state": ["The learned potential PET-MAD, first guess at the structure, which DFT may not use (9 atoms): 15 s on 4 vCPUs (AMD EPYC).", "r²SCAN single point, 4 runs (9 atoms): from 15 s (64 k-points, spin-polarised) to 24 s (200 k-points, spin-polarised, light settings) on 4 vCPUs (AMD EPYC), summing to 73 s.", "r²SCAN single point (9 atoms, 576 k-points): 12 s on 16 vCPUs (AMD EPYC).", "r²SCAN relaxation, 2 runs (9 atoms): 15 s (243 k-points, 6 steps) and 21 s (576 k-points, 5 steps) on 16 vCPUs (AMD EPYC).", "r²SCAN single point with band energies (9 atoms, 315 k-points, bands at 433 k-points): 15 s on 16 vCPUs (AMD EPYC).", "r²SCAN single point with density of states (9 atoms, 144 k-points, 1,152-point k-mesh for the density of states): 14 s on 16 vCPUs (AMD EPYC).", "r²SCAN+SOC single point with density of states (9 atoms, 144 k-points, 1,152-point k-mesh for the density of states): 35 s on 16 vCPUs (AMD EPYC).", "Together these used 36 vCPU-minutes."]}}